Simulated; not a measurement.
{"series": "F going under CoAl(110)", "what_changes": "the coverage", "about": "These values are gathered from the members' own records, and the series may have further members that aren't given here. A pair of members is compared in the methods that have both. The methods disagree on it if two put it in opposite orders, each by more than any stated margin, and it's otherwise too close to tell if one is within that margin. Signs are counted likewise. A percentage is null where the mean size is within the margin. Agreement between methods doesn't show that they're right.", "quantities": [{"quantity": "the shallow state's energy over that on the face, in eV", "methods_and_checks": ["Plane-wave PAW DFT in VASP 6.6.1, with its usual datasets at 450 eV. rev-vdW-DF2 made the structures, from the proposals of the learned potential PET-MAD. RPBE, BEEF-vdW and r²SCAN+rVV10 are single points on those, with all lengths scaled to each one's own lattice. The face is an ideal one, in a small cell with no other defect, and energies are electronic unless they say otherwise. The shallow zone is the first 2 to 3 Å under the face, and the deep one the next as many. The values are for one atom going under, while any others stay on the face. Our check against measurements, mostly quoted ones, had only lone atoms in pure metals, with no halogen and only two on a lattice site. It added the interstitials' zero-point energies. For the deepest H's energy against the enthalpy of solution in the bulk, in 14 cases (H), rev-vdW-DF2 was off by a mean 0.11 eV (24% of their mean size), and by 21% in the changes between them, which met our mark. The first figure is 42% in RPBE, 52% in BEEF-vdW and 23% in r²SCAN+rVV10. For the face's state against the deepest, beside the enthalpy of segregation, in 15 cases (C, S, Si and H), rev-vdW-DF2 was off by a mean 0.29 eV (23% of their mean size), and by 56% in the changes between them, which missed our mark. The first figure is 25% in RPBE, 25% in BEEF-vdW and 30% in r²SCAN+rVV10. Those on a lattice site were off by 0.70 eV (50%) and 0.75 eV (79%), against measurements that we had marked beforehand as weak. For the barriers against measured ones, most of which are of diffusion in the bulk and were set beside the inner hop's, in 15 cases (C, H, N and O), rev-vdW-DF2 was off by a mean 0.24 eV (18% of their mean size), and by 34% in the changes between them, which missed our mark. The first figure is 17% in RPBE, 19% in BEEF-vdW and 19% in r²SCAN+rVV10."], "members": [{"member": "1.5 on each nm²", "rev-vdW-DF2": 3.9, "RPBE": 4.14, "BEEF-vdW": 4.11, "r²SCAN+rVV10": 4.3}, {"member": "4.4 on each nm²", "note": "The deep state isn't the lowest that was found. A structure with one of the film's atoms moved by over 1.5 Å lies 1.51 eV lower, in rev-vdW-DF2 on the structures' mesh, and such structures weren't sought for themselves. The top before the deep state may be too high, as another route couldn't be settled in DFT. Its proposed saddle didn't converge.", "rev-vdW-DF2": 4.36, "RPBE": 4.5, "BEEF-vdW": 4.49, "r²SCAN+rVV10": 4.79}], "agreement": {"margin": 0.05, "all methods": {"on_each_member's_sign": {"agree": 2, "disagree": 0}, "on_each_pair's_order": {"agree": 1, "disagree": 0}}, "RPBE against rev-vdW-DF2": {"on_each_member's_sign": {"agree": 2, "disagree": 0}, "on_each_pair's_order": {"agree": 1, "disagree": 0}, "mean_difference": 0.19, "mean_absolute_difference_as_percent_of_the_mean_size": 4.6, "mean_absolute_difference_in_changes_between_members_as_percent_of_their_mean_size": 21.7}, "BEEF-vdW against rev-vdW-DF2": {"on_each_member's_sign": {"agree": 2, "disagree": 0}, "on_each_pair's_order": {"agree": 1, "disagree": 0}, "mean_difference": 0.17, "mean_absolute_difference_as_percent_of_the_mean_size": 4.1, "mean_absolute_difference_in_changes_between_members_as_percent_of_their_mean_size": 17.4}, "r²SCAN+rVV10 against rev-vdW-DF2": {"on_each_member's_sign": {"agree": 2, "disagree": 0}, "on_each_pair's_order": {"agree": 1, "disagree": 0}, "mean_difference": 0.415, "mean_absolute_difference_as_percent_of_the_mean_size": 10.0, "mean_absolute_difference_in_changes_between_members_as_percent_of_their_mean_size": 6.5}}}, {"quantity": "the deep state's energy over that on the face, in eV", "methods_and_checks": ["Plane-wave PAW DFT in VASP 6.6.1, with its usual datasets at 450 eV. rev-vdW-DF2 made the structures, from the proposals of the learned potential PET-MAD. RPBE, BEEF-vdW and r²SCAN+rVV10 are single points on those, with all lengths scaled to each one's own lattice. The face is an ideal one, in a small cell with no other defect, and energies are electronic unless they say otherwise. The shallow zone is the first 2 to 3 Å under the face, and the deep one the next as many. The values are for one atom going under, while any others stay on the face. Our check against measurements, mostly quoted ones, had only lone atoms in pure metals, with no halogen and only two on a lattice site. It added the interstitials' zero-point energies. For the deepest H's energy against the enthalpy of solution in the bulk, in 14 cases (H), rev-vdW-DF2 was off by a mean 0.11 eV (24% of their mean size), and by 21% in the changes between them, which met our mark. The first figure is 42% in RPBE, 52% in BEEF-vdW and 23% in r²SCAN+rVV10. For the face's state against the deepest, beside the enthalpy of segregation, in 15 cases (C, S, Si and H), rev-vdW-DF2 was off by a mean 0.29 eV (23% of their mean size), and by 56% in the changes between them, which missed our mark. The first figure is 25% in RPBE, 25% in BEEF-vdW and 30% in r²SCAN+rVV10. Those on a lattice site were off by 0.70 eV (50%) and 0.75 eV (79%), against measurements that we had marked beforehand as weak. For the barriers against measured ones, most of which are of diffusion in the bulk and were set beside the inner hop's, in 15 cases (C, H, N and O), rev-vdW-DF2 was off by a mean 0.24 eV (18% of their mean size), and by 34% in the changes between them, which missed our mark. The first figure is 17% in RPBE, 19% in BEEF-vdW and 19% in r²SCAN+rVV10."], "members": [{"member": "1.5 on each nm²", "rev-vdW-DF2": 4.2, "RPBE": 4.43, "BEEF-vdW": 4.46, "r²SCAN+rVV10": 4.6}, {"member": "4.4 on each nm²", "note": "The deep state isn't the lowest that was found. A structure with one of the film's atoms moved by over 1.5 Å lies 1.51 eV lower, in rev-vdW-DF2 on the structures' mesh, and such structures weren't sought for themselves. The top before the deep state may be too high, as another route couldn't be settled in DFT. Its proposed saddle didn't converge.", "rev-vdW-DF2": 4.48, "RPBE": 4.57, "BEEF-vdW": 4.63, "r²SCAN+rVV10": 4.96}, {"member": "10.3 on each nm²", "note": "The state on the face is 0.09 eV lower with spin in rev-vdW-DF2, with a moment of 2.1 μB. Every method's energy includes that gain, and the structure wasn't relaxed with it. The state on the face isn't the lowest that was found. A structure with a further guest on another site lies 0.15 eV lower, in rev-vdW-DF2 on the structures' mesh, and such structures weren't sought for themselves.", "rev-vdW-DF2": 3.88, "RPBE": 3.98, "BEEF-vdW": 4.03, "r²SCAN+rVV10": 4.41}], "agreement": {"margin": 0.05, "all methods": {"on_each_member's_sign": {"agree": 3, "disagree": 0}, "on_each_pair's_order": {"agree": 3, "disagree": 0}}, "RPBE against rev-vdW-DF2": {"on_each_member's_sign": {"agree": 3, "disagree": 0}, "on_each_pair's_order": {"agree": 3, "disagree": 0}, "mean_difference": 0.14, "mean_absolute_difference_as_percent_of_the_mean_size": 3.3, "mean_absolute_difference_in_changes_between_members_as_percent_of_their_mean_size": 23.3}, "BEEF-vdW against rev-vdW-DF2": {"on_each_member's_sign": {"agree": 3, "disagree": 0}, "on_each_pair's_order": {"agree": 3, "disagree": 0}, "mean_difference": 0.187, "mean_absolute_difference_as_percent_of_the_mean_size": 4.5, "mean_absolute_difference_in_changes_between_members_as_percent_of_their_mean_size": 18.3}, "r²SCAN+rVV10 against rev-vdW-DF2": {"on_each_member's_sign": {"agree": 3, "disagree": 0}, "on_each_pair's_order": {"agree": 3, "disagree": 0}, "mean_difference": 0.47, "mean_absolute_difference_as_percent_of_the_mean_size": 11.2, "mean_absolute_difference_in_changes_between_members_as_percent_of_their_mean_size": 21.7}}}, {"quantity": "the barrier from the face to the shallow state, in eV", "methods_and_checks": ["Plane-wave PAW DFT in VASP 6.6.1, with its usual datasets at 450 eV. rev-vdW-DF2 made the structures, from the proposals of the learned potential PET-MAD. RPBE, BEEF-vdW and r²SCAN+rVV10 are single points on those, with all lengths scaled to each one's own lattice. The face is an ideal one, in a small cell with no other defect, and energies are electronic unless they say otherwise. The shallow zone is the first 2 to 3 Å under the face, and the deep one the next as many. The values are for one atom going under, while any others stay on the face. Our check against measurements, mostly quoted ones, had only lone atoms in pure metals, with no halogen and only two on a lattice site. It added the interstitials' zero-point energies. For the deepest H's energy against the enthalpy of solution in the bulk, in 14 cases (H), rev-vdW-DF2 was off by a mean 0.11 eV (24% of their mean size), and by 21% in the changes between them, which met our mark. The first figure is 42% in RPBE, 52% in BEEF-vdW and 23% in r²SCAN+rVV10. For the face's state against the deepest, beside the enthalpy of segregation, in 15 cases (C, S, Si and H), rev-vdW-DF2 was off by a mean 0.29 eV (23% of their mean size), and by 56% in the changes between them, which missed our mark. The first figure is 25% in RPBE, 25% in BEEF-vdW and 30% in r²SCAN+rVV10. Those on a lattice site were off by 0.70 eV (50%) and 0.75 eV (79%), against measurements that we had marked beforehand as weak. For the barriers against measured ones, most of which are of diffusion in the bulk and were set beside the inner hop's, in 15 cases (C, H, N and O), rev-vdW-DF2 was off by a mean 0.24 eV (18% of their mean size), and by 34% in the changes between them, which missed our mark. The first figure is 17% in RPBE, 19% in BEEF-vdW and 19% in r²SCAN+rVV10."], "members": [{"member": "1.5 on each nm²", "rev-vdW-DF2": 3.94, "RPBE": 4.18, "BEEF-vdW": 4.12, "r²SCAN+rVV10": 4.39}, {"member": "4.4 on each nm²", "note": "The deep state isn't the lowest that was found. A structure with one of the film's atoms moved by over 1.5 Å lies 1.51 eV lower, in rev-vdW-DF2 on the structures' mesh, and such structures weren't sought for themselves. The top before the deep state may be too high, as another route couldn't be settled in DFT. Its proposed saddle didn't converge.", "rev-vdW-DF2": 4.44, "RPBE": 4.56, "BEEF-vdW": 4.52, "r²SCAN+rVV10": 4.92}], "agreement": {"margin": 0.05, "all methods": {"on_each_member's_sign": {"agree": 2, "disagree": 0}, "on_each_pair's_order": {"agree": 1, "disagree": 0}}, "RPBE against rev-vdW-DF2": {"on_each_member's_sign": {"agree": 2, "disagree": 0}, "on_each_pair's_order": {"agree": 1, "disagree": 0}, "mean_difference": 0.18, "mean_absolute_difference_as_percent_of_the_mean_size": 4.3, "mean_absolute_difference_in_changes_between_members_as_percent_of_their_mean_size": 24.0}, "BEEF-vdW against rev-vdW-DF2": {"on_each_member's_sign": {"agree": 2, "disagree": 0}, "on_each_pair's_order": {"agree": 1, "disagree": 0}, "mean_difference": 0.13, "mean_absolute_difference_as_percent_of_the_mean_size": 3.1, "mean_absolute_difference_in_changes_between_members_as_percent_of_their_mean_size": 20.0}, "r²SCAN+rVV10 against rev-vdW-DF2": {"on_each_member's_sign": {"agree": 2, "disagree": 0}, "on_each_pair's_order": {"agree": 1, "disagree": 0}, "mean_difference": 0.465, "mean_absolute_difference_as_percent_of_the_mean_size": 11.1, "mean_absolute_difference_in_changes_between_members_as_percent_of_their_mean_size": 6.0}}}]}